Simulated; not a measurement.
{"formula": "MoP3O9", "space_group": "Cc", "property": "band gap and magnetic moments under pressure", "method": {"name": "r²SCAN+U (U = 2.7 eV on Mo), from cells of slightly less and more volume with the shape and atoms relaxed, at 0 K", "program": "dft", "known_error": "In our tests of r²SCAN on nine mostly stiff crystals without moments, the gap's dE/d ln V was on average 1.0 eV from the measured one and its dE/dP 7 meV per GPa, though a soft crystal's error per GPa can be many times that, and those tests say nothing of a magnet's slopes."}, "notes": ["The remaining notes are on the crystal's structure and ground state.", "The gap in r²SCAN+U may be too narrow, but a U on Mo or W can also open a gap in a crystal that is really a metal.", "r²SCAN+U can choose the wrong magnetic order, or give one to a crystal that really has none."], "caution": "Some of these results are doubtful; see the notes after them.", "structure": {"cell": {"a": 13.539, "b": 19.635, "c": 9.664, "beta": 127.17}, "sites": [["Mo", "4a", 0, 0.0785, 0], ["Mo", "4a", 0.0027, 0.4108, 0.0023], ["Mo", "4a", 0.4809, 0.2563, 0.9654], ["P", "4a", 0.1342, 0.195, 0.3069], ["P", "4a", 0.1359, 0.1362, 0.8156], ["P", "4a", 0.1475, 0.4734, 0.8365], ["P", "4a", 0.2237, 0.3587, 0.7058], ["P", "4a", 0.253, 0.3096, 0.2576], ["P", "4a", 0.2663, 0.0241, 0.7766], ["P", "4a", 0.3445, 0.1376, 0.6524], ["P", "4a", 0.3482, 0.1979, 0.1508], ["P", "4a", 0.3573, 0.4687, 0.6729], ["O", "4a", 0.0244, 0.2134, 0.2991], ["O", "4a", 0.0384, 0.107, 0.8247], ["O", "4a", 0.0501, 0.465, 0.8616], ["O", "4a", 0.0949, 0.1678, 0.649], ["O", "4a", 0.1073, 0.1637, 0.1469], ["O", "4a", 0.1291, 0.3125, 0.5661], ["O", "4a", 0.1331, 0.469, 0.2258], ["O", "4a", 0.1352, 0.3314, 0.0902], ["O", "4a", 0.1518, 0.0089, 0.1276], ["O", "4a", 0.1569, 0.4037, 0.7632], ["O", "4a", 0.2173, 0.1438, 0.4636], ["O", "4a", 0.2164, 0.1903, 0.9672], ["O", "4a", 0.2253, 0.258, 0.3593], ["O", "4a", 0.2375, 0.0799, 0.8673], ["O", "4a", 0.2571, 0.41, 0.6109], ["O", "4a", 0.2802, 0.4769, 0.0212], ["O", "4a", 0.3283, 0.0642, 0.7041], ["O", "4a", 0.3313, 0.2677, 0.2154], ["O", "4a", 0.338, 0.3298, 0.8652], ["O", "4a", 0.3379, 0.3622, 0.3852], ["O", "4a", 0.35, 0.1893, 0.7696], ["O", "4a", 0.3646, 0.0179, 0.4255], ["O", "4a", 0.3682, 0.1419, 0.2689], ["O", "4a", 0.3888, 0.497, 0.8382], ["O", "4a", 0.4468, 0.2097, 0.1295], ["O", "4a", 0.4503, 0.1369, 0.6436], ["O", "4a", 0.4641, 0.4453, 0.6781]], "relaxed_in": "r²SCAN+U (U = 2.7 eV on Mo)", "starting_structure": "a measured one from the Crystallography Open Database"}, "values": {"gap_slope_with_pressure_meV_per_GPa": 31.7, "gap_slope_with_log_volume_eV": -1.57, "least_direct_gap_slope_with_log_volume_eV": null, "log_moment_slope_with_log_volume": -0.01, "hydrostatic_bulk_modulus_GPa": 49.5}, "ground_state": {"method": "r²SCAN+U", "program": "dft", "energy_above_hull_meV_per_atom": 0, "band_gap_eV": 4.53, "magnetic_order": "ferrimagnetic", "kind_of_order_is_decided_in_this_method": false}, "notes_on_the_results": {"notes": ["With 2% less and more volume (steps of 0.02 in ln V), and the shape and atoms relaxed, in the same magnetic order, the pressure changes by +1.01 and −0.97 GPa, which is a bulk modulus of 49.5 GPa. Each 1% of volume changes a by 0.31%, b by 0.23% and c by 0.38%, and the angles too.", "The r²SCAN+U gap changes by +30 meV when squeezed and by −33 meV when stretched, so dE/d ln V is −1.57 eV and dE/dP is 31.7 meV per GPa.", "The least direct gap changes by +9 meV when squeezed and by −29 meV when stretched. Those make no single slope. The squeezed side alone gives a dE/d ln V of −0.43 eV and the stretched side −1.44, and neither counts as a result.", "The integral of the spin density's size, which is 0.24 μB per atom, changes by +0.01% when squeezed and by −0.01% when stretched, so d ln m/d ln V is −0.01.", "The remaining notes are on the crystal's structure and ground state.", "The magnetic order is undecided, since the lowest states are too close to rank with confidence. Its opposed Mo moments are equal, as in an antiferromagnet, and it counts as ferrimagnetic only because no symmetry relates their sites."]}, "run_times": {"this_property": ["r²SCAN+U relaxation in a fixed cell, 9 runs (78 atoms, 40 k-points, spin-polarised): from 5.3 min (3 steps) to 12 min (6 steps) on 16 vCPUs (AMD EPYC), summing to 68 min.", "r²SCAN+U single point with band energies, 3 runs (78 atoms, 40 k-points, spin-polarised): from 5.0 min (bands at 72 k-points) to 7.2 min (bands at 73 k-points) on 16 vCPUs (AMD EPYC), summing to 18 min.", "Together these used 23 vCPU-hours."]}}